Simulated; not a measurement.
{"formula": "Fe3Ru", "space_group": "P4/mmm", "property": "magnetic ground state among collinear orders", "method": {"name": "r²SCAN", "program": "dft", "known_error": "On metals of V to Ni other than oxides and halides in our tests, it told rightly whether a magnet has a net moment or is an antiferromagnet in 82 of 96, made strong magnets' net moments 14% too large on average, and gave moments to 13 of 22 that have no magnetic order. Its competing phases and elements may have used any of our builds. Put on one zero, their energies agreed within 0.13 meV per atom in nine of ten, but about one magnetic run in fifty ended in another state."}, "notes": ["The moments are spins alone, and a site's is that within a sphere whose radius is about 0.4 of its atom's shortest bond.", "A label such as Fe1 counts that element's sites, in the structure's order.", "The polarisation is averaged over about 0.1 eV.", "Moments that are too large can reverse the polarisation's sign, as they do in iron.", "r²SCAN puts the magnetic metals Cr, Fe and Co too low in energy beside many of their compounds, so one that has been made can seem unstable, most of all where that element is among its competing phases.", "In our tests r²SCAN made most magnetic metals' net moments too large, a few by over half. A weak moment can be several times too large, and even a large one may not be real."], "caution": "Some of these results are doubtful; see the notes after them.", "values": {"magnetic_order": "ferromagnetic", "kind_of_order_is_decided_in_this_method": true, "net_moment_μB_per_formula_unit": 8.85, "magnetisation_T": 2.08, "site_moments_μB": {"Fe1": 2.87, "Fe2": 2.92, "Ru": 0.54}, "spin_polarisation_at_fermi_level_percent": 40, "list_of_orders": [{"order": "parallel spins", "energy_meV_per_magnetic_atom": 0}, {"order": "spins opposed in none of the Fe1–Fe2 pairs at 2.50 Å, none of the Fe2–Fe2 pairs at 2.86 Å and all at 3.01 Å", "energy_meV_per_magnetic_atom": 17.2}, {"order": "spins opposed in 1/4 of the Fe1–Fe2 pairs at 2.50 Å, none of the Fe2–Fe2 pairs at 2.86 Å and none at 3.01 Å", "energy_meV_per_magnetic_atom": 123}, {"order": "spins opposed in all of the Fe1–Fe2 pairs at 2.50 Å, none of the Fe2–Fe2 pairs at 2.86 Å and all at 3.01 Å", "energy_meV_per_magnetic_atom": 412}]}, "structure": {"cell": {"a": 2.906, "c": 5.873}, "sites": [["Fe", "1a", 0, 0, 0], ["Fe", "2h", 0.5, 0.5, 0.2438], ["Ru", "1b", 0, 0, 0.5]], "relaxed_in": "r²SCAN", "starting_structure": "a calculated one from the Alexandria database"}, "ground_state": {"method": "r²SCAN", "program": "dft", "energy_above_hull_meV_per_atom": 16}, "notes_on_the_results": {"notes": ["By their coarse meshes of k-points, the list's energies can be several meV off.", "This is the lowest state found from 16 collinear starts. The list's distances and energies, per Fe, are from rougher runs with fewer k-points, on the structure relaxed from parallel spins. With the two compared states relaxed and with the full k-points, the best other state lies 13.0 meV per Fe higher. The list leaves out further states, from +208 up."]}}